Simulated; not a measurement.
{"formula": "ZrP2O7", "space_group": "Pnnm", "property": "Seebeck coefficient against doping and temperature", "of": {"carriers": "holes"}, "method": {"name": "Boltzmann equation at a constant relaxation time, on HSE06's bands with spin–orbit coupling, as our own script fitted them to its levels and r²SCAN's", "program": "The DFT code and BoltzTraP2 26.3.1", "known_error": "In our only tests with gaps over 1 eV in r²SCAN, on three oxides and TiCoSb, whose gaps reach 2.2 eV, it fell short of all 14 measured coefficients, typically by a third. Our checks add no k-points between the lines that a note describes, so a value can occasionally be off by several times what they show, above all where many bands cross near an edge, as in a supercell."}, "notes": ["Each mass is that of one parabolic band with as many holes and the same conductivity or Seebeck coefficient.", "The values without an axis are for grains of all orientations side by side.", "While one sign of carrier conducts, the coefficient depends on how the relaxation time changes with energy, and not on its length. The second set of values has scattering in proportion to the density of states, which in doped crystals missed measurements by more, nearly always falling short, and sometimes had the wrong sign.", "Doping only moves the Fermi level in the static crystal's bands, which is crude at 10²¹ per cm³. Phonon drag and polarons are left out, and whether the crystal can be so doped or so heated isn't calculated.", "The remaining notes are on the crystal's structure and ground state.", "A real form can lie above another if it is made at high pressure or temperature. DFT can also misrank two forms, as r²SCAN puts rutile above anatase, and hcp Co above bcc.", "The gap in r²SCAN is typically 20 to 30% too narrow, by our tests."], "caution": "Some of these results are doubtful; see the notes after them.", "values": {"net_doping_per_cm3": [1e+18, 1e+19, 1e+20, 1e+21], "seebeck_coefficient_microvolt_per_K": {"300 K": [644, 446, 255, 106], "600 K": [744, 546, 349, 164], "900 K": [791, 593, 395, 202]}, "seebeck_coefficient_with_scattering_by_density_of_states_microvolt_per_K": {"300 K": [575, 377, 185, 55], "600 K": [676, 477, 282, 113], "900 K": [733, 534, 337, 151]}, "seebeck_coefficient_by_axis_microvolt_per_K": {"a": {"300 K": [643, 445, 254, 102], "600 K": [752, 554, 358, 180], "900 K": [817, 618, 421, 233]}, "b": {"300 K": [621, 424, 230, 71], "600 K": [712, 514, 317, 138], "900 K": [777, 578, 382, 198]}, "c": {"300 K": [655, 458, 268, 119], "600 K": [754, 555, 358, 168], "900 K": [789, 591, 393, 195]}}, "conductivity_over_relaxation_time_1e18_per_ohm_m_s": {"300 K": [0.011, 0.11, 1.1, 9.3], "600 K": [0.009, 0.09, 0.89, 8.1], "900 K": [0.0075, 0.075, 0.74, 6.9]}, "conductivity_over_relaxation_time_by_axis_1e18_per_ohm_m_s": {"a": {"300 K": [0.0047, 0.047, 0.46, 3.9], "600 K": [0.0039, 0.039, 0.39, 3.6], "900 K": [0.0036, 0.036, 0.35, 3.4]}, "b": {"300 K": [0.0094, 0.094, 0.91, 6.0], "600 K": [0.0062, 0.061, 0.6, 4.6], "900 K": [0.0046, 0.046, 0.45, 3.9]}, "c": {"300 K": [0.018, 0.18, 1.8, 18], "600 K": [0.017, 0.17, 1.7, 16], "900 K": [0.014, 0.14, 1.4, 13]}}, "fermi_level_below_the_valence_band_top_eV": {"300 K": [-0.13, -0.07, 0.0, 0.1], "600 K": [-0.32, -0.2, -0.08, 0.07], "900 K": [-0.53, -0.36, -0.18, 0.02]}, "conductivity_mass_in_electron_masses": {"300 K": [2.6, 2.6, 2.6, 3.0], "600 K": [3.1, 3.1, 3.2, 3.5], "900 K": [3.8, 3.8, 3.8, 4.1]}, "seebeck_mass_in_electron_masses": {"300 K": [3.2, 3.2, 3.3, 3.9], "600 K": [3.5, 3.5, 3.5, 3.5], "900 K": [3.3, 3.3, 3.3, 3.3]}, "highest_power_factor_over_relaxation_time_1e10_W_per_m_K2_s": {"300 K": 11, "600 K": 22, "900 K": 28}, "doping_at_that_power_factor_per_cm3": {"300 K": 7e+20, "600 K": 1e+21, "900 K": 1e+21}, "seebeck_coefficient_at_that_power_factor_microvolt_per_K": {"300 K": 125, "600 K": 167, "900 K": 202}, "gap_of_these_bands_eV": 6.07}, "structure": {"cell": {"a": 6.797, "b": 8.482, "c": 5.442}, "sites": [["Zr", "2a", 0, 0, 0], ["P", "4g", 0.1889, 0.3932, 0], ["O", "2c", 0, 0.5, 0], ["O", "4g", 0.1189, 0.2242, 0], ["O", "8h", 0.198, 0.933, 0.2691]], "relaxed_in": "r²SCAN", "starting_structure": "a measured one from the Crystallography Open Database"}, "ground_state": {"method": "r²SCAN", "program": "dft", "energy_above_hull_meV_per_atom": 19, "magnetic_order": "none"}, "notes_on_the_results": {"notes": ["The bands are r²SCAN's, corrected by a fit to HSE06's own levels at 36 k-points. Near the edges the fit misses a point that is left out of it by about 2 meV, on average.", "The bands have a gap of 6.07 eV, against a gap of 4.90 eV in r²SCAN with spin–orbit coupling.", "Within 0.3 eV of their top, the valence bands have maxima at Γ (one valley), at the zone-boundary point k = (0.5, 0.5, 0) (one valley, 0.08 eV lower) and at the zone-boundary point k = (0.5, 0, 0) (one valley, shared by 2 bands, 0.23 eV lower). Here k is in the reciprocal axes of the conventional cell. Valleys with a barrier of under 15 meV between them count as one. Where two bands cross, the interpolation can make the crossing look like a valley.", "The sums count the calculated bands' states within 1.2 eV of the band edges, with BoltzTraP2's limit on the Fermi function's argument (fd._FD_XMAX) set to 60. For the second set, our script finds the mean squared velocity at each energy in bins of 0.005 meV, on up to eight randomly shifted k-meshes.", "BoltzTraP2 interpolated the bands from 244 k-points that symmetry leaves distinct, and misses further points near the edges by about 1 meV. The crystal's lattice planes lie up to 8.5 Å apart, so each k-point near a band edge was put on a line of 12 across the zone, at right angles to those planes. As a check, the sums were repeated with lines of half as many, and with a Fourier series that is smoother from one line to the next, each time with other random shifts. That changes the given tables of Seebeck coefficients and conductivities by 3% or less, with a coefficient's size taken as at least 86 μV/K and at most 500.", "The highest power factor is sought among the dopings of 10¹⁷ to 10²¹ per cm³ that give the coefficient the carriers' own sign, and leave the Fermi level within 0.5 eV of the gap. At 900 K it is still rising at one of those limits.", "The remaining notes are on the crystal's structure and ground state.", "Its volume ends 6% larger than in the measured structure from which it began, which is beyond the usual error.", "The crystal lies 19 meV per atom above another structure of this formula, one built by analogy with a form of HfP₂O₇, in space group P2_1/c."]}, "run_times": {"this_property": ["r²SCAN+SOC single point with band energies, 4 runs (20 atoms, 36 k-points): from 10 s (bands at 4 k-points) to 44 s (bands at 75 k-points) on 16 vCPUs (AMD EPYC), summing to 88 s.", "Gaussian-process model of a hybrid's correction to the bands, 3 runs: 1 to 2 s each on 4 vCPUs (AMD EPYC), summing to 4 s.", "HSE06+SOC single point with band energies, 2 runs (20 atoms, 12 k-points, light settings): 1.8 min (bands at 12 k-points) and 1.8 min (bands at 18 k-points) on 16 vCPUs (AMD EPYC).", "r²SCAN+SOC single point with band energies, 2 runs (20 atoms, 36 k-points): 80 s (bands at 83 k-points) and 81 s (bands at 82 k-points) on 16 vCPUs (Intel Xeon).", "BoltzTraP2, band interpolation and Boltzmann transport, 3 runs (20 atoms, 16 bands): from 22 s to 28 s (both of those: 244 irreducible k-points) on 4 vCPUs (AMD EPYC), summing to 78 s.", "BoltzTraP2, band interpolation and search for valleys (20 atoms, 16 bands, 85 irreducible k-points): 2 s on 4 vCPUs (AMD EPYC).", "Together these used 2.1 vCPU-hours."]}}